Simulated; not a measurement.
{"property": "XPS core-level shifts at a defect", "host": "zinc-blende InP", "formula": "InP", "space_group": "F-43m", "defect": "Mg on a site of In", "symbol": "Mg_In(-1)", "charge": -1, "series": ["Core-level shifts of the host's atoms around a guest on a site of In in zinc-blende InP"], "method": "Every value is calculated by DFT, and not measured, in the plane-wave PAW program VASP 6.6.1. The cell has 216 sites, on a lattice from r²SCAN in our DFT code, with one mean-value k-point, a cutoff of 320 eV and the PAW files In, Mg_GW and P_GW. The In that gets a hole has In_d instead, whose d shell is in the valence, both with the hole and without, but not in the relaxation or the table of atoms. The start is the lowest state of this charge in an earlier search of many sites, shapes and spins, in r²SCAN and HSE06. Its relaxation is in the meta-GGA r²SCAN, as a closed shell. That state's bonds, charges and core levels are used to choose at most three atoms, within 5.5 Å of the defect. On that structure, r²SCAN, the screened hybrid HSE06 and the GGA PBEsol give each one's binding energy as the difference of two total energies (ΔSCF), without and with a whole core hole. Its electron leaves the cell, the valence electrons relax, and the atoms and the other core electrons are held. The hole has no spin, and there is no spin–orbit coupling. Such an energy holds a constant of the PAW file, so only its shift is given, from a reference in the same supercell. Our own code aligns each cell with the perfect one by its far atoms' core levels, and takes out the potential of a charged defect's images, as Kumagai and Oba's point charges (Phys. Rev. B 89, 195205) in the crystal's calculated static permittivity. Bader charges are from critic2, with the smooth valence density summed in the whole density's basins, so they can differ from all-electron ones. The warm-ups start from neutral atoms' density, which in a charged cell draws a harmless warning from VASP's mixer (BRMIX).", "definitions": "A positive shift is to a higher binding energy. It's that between two peaks of one sample, with one Fermi level, in the limit of few defects. A defect that moves the Fermi level also moves all the peaks together, which isn't counted. A charged defect's own potential is counted, with no screening by free carriers or by a nearby defect of the other sign. The initial-state part is from the Kohn–Sham core level in the ground state, and the screening part is the rest, which is negative where the electrons screen the hole better than at the reference. The final state is the one that an SCF with a closed shell reached, and there are no satellites, widths or intensities. Few atoms lie beside a dilute defect, so a shift doesn't show that its peak could be seen. A small v is a vacancy.", "lab_check": "This method missed its lab check, whose mark was a mean miss of 25%. On 36 shifts of a host's atom with one or two known bonds changed, r²SCAN's mean miss was 0.63 eV, or 56% of the measured shifts' mean size (59% in HSE06 and 52% in PBEsol). Of the 34 that were measured at 0.3 eV or more, it gave 33 the right sign and 1 almost no shift, but it gave the smaller shift of Si–H in silicon the wrong sign. All are lines of O, C, Si, Ge or As, so no metal's line was checked, and none was measured at a lone defect in a bulk crystal. They are of the same bond at a surface, at an interface or in a film, where its strain, screening and charge differ. Our shift was too large in 13 of the 14 where our defect was charged (mostly O–H), and too small in 15 of the 22 where it was neutral. On 6 shifts between two forms of a guest, mostly in heavily doped or implanted samples, r²SCAN's mean miss was 2.55 eV (89%), with every sign right. Most of that miss is from two shifts in SiO₂ between forms of opposite charge, which it made about 2.5 times too large.", "known_error": "In our tests in r²SCAN, a cell about twice as large moved 35 shifts at 16 charged defects by a mean 0.02 eV (1.5% of their mean size) and at most 0.08, and 12 shifts at 6 neutral ones by a mean 0.04 eV (6%) and at most 0.15, at a deep defect in silicon. A cutoff of 600 eV with harder PAW files for the light elements moved 20 shifts by a mean 0.01 eV (0.7%). Like atoms' core levels in the perfect cells differ by up to 0.04 eV, and mostly by under 0.01, so a shift of under 0.1 eV means little. Searching 61 defects again, with three times the random moves, found a lower state at 7 of their 183 stable charges (4%).", "notes": ["Mg's own line isn't given, as this defect is the reference for Mg's other forms in this crystal.", "With one k-point, atoms that should be alike beside a deep defect in silicon can differ in their places and shifts, and the most shifted of them is the one given. This host's narrow gap probably gives it the same error.", "In our tests on a few gas molecules, the frozen core of this PAW file for P made P 2p shifts about 8% larger than all-electron ΔSCF's in PySCF."], "lines": [{"line": "P 2p", "atom": "P2", "which": "the P whose bonds the defect changes most, or one of several such, which is on or near a site of its own, 2.5 Å from the nearest part of the defect", "neighbours_in_r²SCAN": "1 Mg at 2.51 Å and 3 In at 2.53 Å", "Bader_charge_in_r²SCAN_e": -1.05, "against": "the line of P in the perfect crystal", "shift_eV": {"r²SCAN": -0.59, "HSE06": -0.61, "PBEsol": -0.56}, "agreement_between_methods": "The three methods agree on the sign. They span 0.05 eV, or 9% of their mean size.", "parts_in_r²SCAN_eV": {"initial_state": -0.69, "screening": 0.1}, "alignment_and_images_included_in_r²SCAN_eV": -0.19, "reference_sites_in_r²SCAN": [{"neighbours": "4 In at 2.56 Å", "Bader_charge_e": -0.82}]}, {"line": "In 3d", "atom": "In9", "which": "of the In at and around the defect, the one with the largest initial-state shift, which is on or near a site of its own, 4.1 Å from the nearest part of the defect", "neighbours_in_r²SCAN": "4 P at 2.53 to 2.57 Å", "Bader_charge_in_r²SCAN_e": 0.82, "against": "the line of In in the perfect crystal", "shift_eV": {"r²SCAN": -0.28, "HSE06": -0.29, "PBEsol": -0.26}, "agreement_between_methods": "The three methods agree on the sign. They span 0.03 eV, or 11% of their mean size.", "parts_in_r²SCAN_eV": {"initial_state": -0.29, "screening": 0.01}, "alignment_and_images_included_in_r²SCAN_eV": -0.18, "reference_sites_in_r²SCAN": [{"neighbours": "4 P at 2.56 Å", "Bader_charge_e": 0.82}]}], "structure_in_r²SCAN": {"shape": "One Mg lies on a 4-fold site of In, with 4 P at 2.51 Å.", "largest_force_eV_per_Å": 0.02, "triplet_above_the_closed_shell_at_this_structure_and_k_point_eV": 1.7, "nearest_and_most_shifted_atoms": {"columns": "atom, x, y and z (Å from the defect's middle), Bader charge (e), and initial-state shift (eV; In 3d and P 2p) from its own site in the perfect crystal, or for one of the defect's own atoms from its reference. The initial-state shifts of In are rough here, with the d shell frozen, which has moved them by up to 0.6 eV, or more than their size", "rows": ["Mg1 0.000 0.000 0.000 +1.55 –", "P2 1.444 1.449 1.446 -1.05 -0.69", "P3 1.444 -1.446 -1.449 -1.05 -0.69", "P4 -1.450 -1.445 1.445 -1.04 -0.69", "P5 -1.448 1.446 -1.446 -1.05 -0.69", "In6 2.929 -2.931 -0.032 +0.82 -0.28", "In7 2.930 0.032 2.931 +0.82 -0.28", "In8 -0.035 -2.931 2.931 +0.82 -0.28", "In9 2.930 -0.030 -2.934 +0.82 -0.28", "In10 2.930 2.934 0.030 +0.82 -0.28", "In11 0.028 2.933 2.932 +0.82 -0.28", "In12 -0.033 2.933 -2.933 +0.82 -0.28", "In13 0.028 -2.932 -2.933 +0.82 -0.28", "In14 -2.935 -2.931 0.030 +0.82 -0.28", "In15 -2.934 0.032 -2.932 +0.82 -0.28", "In16 -2.934 2.932 -0.032 +0.82 -0.28"]}, "primitive_cell_Å": ["2.9534 -2.9534 0.0000", "-2.9534 0.0000 -2.9533", "2.9534 2.9534 0.0000"], "supercell_matrix": [[-3, -6, -3], [-3, 0, 3], [-3, 0, -3]], "nearest_image_Å": 17.7}, "run_times": ["r²SCAN relaxation in VASP, with core levels and a triplet's single point (216 atoms): 1,420 s on 16 vCPUs (AMD EPYC).", "r²SCAN relaxation of the perfect cell in VASP, with core levels (216 atoms): 286 s on 16 vCPUs (Intel Xeon).", "r²SCAN single point in VASP, and its Bader charges in critic2, 2 runs (216 atoms): 356 to 446 s each on 16 vCPUs (AMD EPYC).", "r²SCAN single points without a core hole and with each, in VASP, from a semilocal warm-up, 4 runs (216 atoms): 763 to 1,492 s each on 16 vCPUs (AMD EPYC).", "HSE06 single point without a core hole, in VASP, from a semilocal warm-up, 4 runs (216 atoms): 1,389 to 2,700 s each on 16 vCPUs (AMD EPYC).", "HSE06 single point with a core hole, in VASP, from a semilocal warm-up, 4 runs (216 atoms): 1,332 to 2,738 s each on 16 vCPUs (AMD EPYC, Intel Xeon).", "PBEsol single points without a core hole and with each, in VASP, from a semilocal warm-up, 4 runs (216 atoms): 291 to 674 s each on 16 vCPUs (AMD EPYC, Intel Xeon).", "PBEsol single point without a core hole, in VASP, from a semilocal warm-up (216 atoms): 126 s on 16 vCPUs (Intel Xeon)."]}